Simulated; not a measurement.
{"formula": "KSrB5O9", "space_group": "P2_1/c", "property": "electric field gradients and quadrupole couplings", "method": {"name": "r²SCAN", "program": "dft", "known_error": "In our tests on 74 crystals, 83 quadrupole couplings of various elements lay typically 10% from the measured ones, and within 25% four times in five, though small ones can be far off."}, "notes": ["The gradients are for atoms at rest. Vzz is the tensor's principal value of largest size. A coupling is the size of eQVzz/h, for the isotope's tabulated quadrupole moment Q (Stone, IAEA, INDC(NDS)-0833, 2021). A site's number counts its element's sites in the structure's order.", "The remaining notes are on the crystal's structure and ground state.", "The gap in r²SCAN is typically 20 to 30% too narrow, by our tests."], "caution": "Some of these results are doubtful; see the notes after them.", "values": {"sites": {"K": {"Vzz_1e21_V_per_m2": 2.36, "asymmetry": 0.87, "isotope": "39K", "quadrupole_coupling_size_MHz": 3.45, "highest_NQR_line_MHz": 1.93}, "Sr": {"Vzz_1e21_V_per_m2": -6.06, "asymmetry": 0.71, "isotope": "87Sr", "quadrupole_coupling_size_MHz": 44.7, "highest_NQR_line_MHz": 7.14}, "B1": {"Vzz_1e21_V_per_m2": -0.43, "asymmetry": 0.33, "Vzz_axis": "along a", "isotope": "11B", "quadrupole_coupling_size_MHz": 0.418, "highest_NQR_line_MHz": 0.213}, "B2": {"Vzz_1e21_V_per_m2": 2.51, "asymmetry": 0.09, "Vzz_axis": "at 89° to its shortest bond (to O)", "isotope": "11B", "quadrupole_coupling_size_MHz": 2.46, "highest_NQR_line_MHz": 1.23}, "B3": {"Vzz_1e21_V_per_m2": 0.59, "asymmetry": 0.93, "Vzz_axis": "towards a neighbouring O", "isotope": "11B", "quadrupole_coupling_size_MHz": 0.576, "highest_NQR_line_MHz": 0.327}, "B4": {"Vzz_1e21_V_per_m2": 2.57, "asymmetry": 0.21, "Vzz_axis": "at 89° to its shortest bond (to O)", "isotope": "11B", "quadrupole_coupling_size_MHz": 2.52, "highest_NQR_line_MHz": 1.27}, "B5": {"Vzz_1e21_V_per_m2": 2.52, "asymmetry": 0.58, "Vzz_axis": "at 90° to its shortest bond (to O)", "isotope": "11B", "quadrupole_coupling_size_MHz": 2.47, "highest_NQR_line_MHz": 1.3}, "O1": {"Vzz_1e21_V_per_m2": 7.79, "asymmetry": 0.73, "isotope": "17O", "quadrupole_coupling_size_MHz": 4.82, "highest_NQR_line_MHz": 1.33}, "O2": {"Vzz_1e21_V_per_m2": 9.07, "asymmetry": 0.32, "isotope": "17O", "quadrupole_coupling_size_MHz": 5.62, "highest_NQR_line_MHz": 1.65}, "O3": {"Vzz_1e21_V_per_m2": 9.39, "asymmetry": 0.3, "isotope": "17O", "quadrupole_coupling_size_MHz": 5.81, "highest_NQR_line_MHz": 1.71}, "O4": {"Vzz_1e21_V_per_m2": 9.23, "asymmetry": 0.86, "isotope": "17O", "quadrupole_coupling_size_MHz": 5.71, "highest_NQR_line_MHz": 1.55}, "O5": {"Vzz_1e21_V_per_m2": 7.83, "asymmetry": 0.35, "isotope": "17O", "quadrupole_coupling_size_MHz": 4.85, "highest_NQR_line_MHz": 1.42}, "O6": {"Vzz_1e21_V_per_m2": 8.93, "asymmetry": 0.09, "isotope": "17O", "quadrupole_coupling_size_MHz": 5.53, "highest_NQR_line_MHz": 1.66}, "O7": {"Vzz_1e21_V_per_m2": 7.87, "asymmetry": 0.47, "isotope": "17O", "quadrupole_coupling_size_MHz": 4.87, "highest_NQR_line_MHz": 1.41}, "O8": {"Vzz_1e21_V_per_m2": -6.48, "asymmetry": 0.38, "isotope": "17O", "quadrupole_coupling_size_MHz": 4.01, "highest_NQR_line_MHz": 1.17}, "O9": {"Vzz_1e21_V_per_m2": 7.43, "asymmetry": 0.16, "isotope": "17O", "quadrupole_coupling_size_MHz": 4.6, "highest_NQR_line_MHz": 1.37}}}, "structure": {"cell": {"a": 6.677, "b": 7.956, "c": 14.246, "beta": 93.11}, "sites": [["K", "4e", 0.0004, 0.1538, 0.399], ["Sr", "4e", 0.4221, 0.5155, 0.739], ["B", "4e", 0.0356, 0.2161, 0.6724], ["B", "4e", 0.1177, 0.5057, 0.3067], ["B", "4e", 0.3086, 0.723, 0.3966], ["B", "4e", 0.331, 0.1952, 0.5644], ["B", "4e", 0.4388, 0.713, 0.062], ["O", "4e", 0.055, 0.0998, 0.1962], ["O", "4e", 0.1372, 0.1774, 0.5857], ["O", "4e", 0.1414, 0.1326, 0.7525], ["O", "4e", 0.1725, 0.6671, 0.8412], ["O", "4e", 0.2802, 0.548, 0.3644], ["O", "4e", 0.2915, 0.7355, 0.497], ["O", "4e", 0.373, 0.1709, 0.4718], ["O", "4e", 0.4086, 0.7016, 0.1537], ["O", "4e", 0.4807, 0.2351, 0.6304]], "relaxed_in": "r²SCAN", "starting_structure": "a measured one from the Crystallography Open Database"}, "ground_state": {"method": "r²SCAN", "program": "dft", "energy_above_hull_meV_per_atom": 0, "magnetic_order": "none"}, "notes_on_the_results": {"notes": ["By Löwdin's projections, B2's p orbital along the axis of Vzz holds 0.54 electrons, and the two across it 0.62 each on average; B4's p orbital along the axis of Vzz holds 0.52 electrons, and the two across it 0.62 each on average; B5's p orbital along the axis of Vzz holds 0.54 electrons, and the two across it 0.63 each on average. These counts move charge from anions to cations, so they compare only between sites with like neighbours, and to about 0.03 electron. In our tests an imbalance of under 0.2 electron followed the gradient poorly.", "Where the asymmetry is near 1, Vzz's sign and axis say little."]}, "run_times": {"this_property": ["r²SCAN single point with electric field gradients (64 atoms, 60 k-points): 24 s on 16 vCPUs (AMD EPYC).", "r²SCAN single point (64 atoms, 60 k-points): 44 s on 16 vCPUs (AMD EPYC).", "Together these used 18 vCPU-minutes."]}}